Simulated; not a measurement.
{"formula": "Pd8InSb2", "space_group": "Cm", "property": "plasma frequency and Fermi velocity", "method": {"name": "r²SCAN", "program": "The DFT code and BoltzTraP2 26.3.1", "known_error": "In our tests on 28 metals, its plasma frequencies missed the measured ones by 13% in the median and were mostly too high, most of all in the magnets Fe and FeSn, at 1.7 and 2.6 times the measured."}, "notes": ["BoltzTraP2 interpolated the bands from 858 irreducible k-points. The sums over the Fermi surface are at 300 K, without spin–orbit coupling. The plasma frequency is Drude's, unscreened. All electrons are taken to have one mean free path λ, which isn't calculated. Correlations that make electrons heavier are left out."], "values": {"plasma_frequency_eV": 3.91, "rms_fermi_velocity_1e5_m_per_s": 5.14, "resistivity_times_mean_free_path_1e-16_ohm_m2": 17.4, "lowest_plasma_frequency_eV": 3.34, "highest_plasma_frequency_eV": 4.81, "resistivity_times_mean_free_path_along_best_axis_1e-16_ohm_m2": 12.3, "resistivity_times_mean_free_path_along_worst_axis_1e-16_ohm_m2": 22.4}, "structure": {"cell": {"a": 7.272, "b": 13.493, "c": 4.739, "beta": 126.62}, "sites": [["Pd", "2a", 0, 0, 0], ["Pd", "2a", 0.2333, 0, 0.729], ["Pd", "4b", 0.0982, 0.3789, 0.921], ["Pd", "4b", 0.3137, 0.1708, 0.1439], ["Pd", "4b", 0.3284, 0.311, 0.6454], ["In", "2a", 0.5787, 0, 0.4168], ["Sb", "4b", 0.0496, 0.1606, 0.3677]], "relaxed_in": "r²SCAN", "starting_structure": "a calculated one from the Alexandria database"}, "ground_state": {"method": "r²SCAN", "program": "dft", "energy_above_hull_meV_per_atom": 47, "magnetic_order": "none"}, "notes_on_the_results": {"notes": ["The plasma frequency is 4.81 eV at 10° from c, 3.42 at 10° from the normal to the bc plane and 3.34 along b, with a root mean square of 3.91. On their own k-mesh, these sums have 0.38 states per eV and atom at the Fermi level.", "The resistivity times λ is 12.3 × 10⁻¹⁶ Ω m² at 11° from c, 21.6 at 11° from the normal to the bc plane and 22.4 along b, with a harmonic mean of 17.4."]}, "run_times": {"this_property": ["r²SCAN single point with band energies, 5 runs (11 atoms, 240 k-points): from 32 s (bands at 128 k-points) to 1.8 min (bands at 858 k-points) on 16 vCPUs (Intel Xeon), summing to 5.2 min.", "BoltzTraP2, band interpolation and Boltzmann transport, 3 runs (11 atoms, 6 bands): from 3 s (318 irreducible k-points) to 7 s (858 irreducible k-points) on 4 vCPUs (Intel Xeon), summing to 14 s.", "Together these used 84 vCPU-minutes."]}}